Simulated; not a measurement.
{"formula": "MgRu4Sn6", "space_group": "I-42m", "property": "Bader charges", "method": {"name": "r²SCAN, with Bader's analysis of the density", "program": "our DFT code", "known_error": "In our tests on over 100 crystals, our DFT code's and VASP's mean charges of an element differed by 0.01 e in the median, and by about 0.3 e at most, in perchlorates, where our DFT code's match a calculation with all the electrons."}, "notes": ["A Bader charge is not an oxidation state: in a salt it's usually smaller, and in an alloy it also counts how the atoms share the space.", "Our own script averages the atoms' charges, and gives any maximum of the density on a bond between two like atoms of a non-metal or metalloid to those atoms.", "Electrons between the atoms, as in an electride, count as an atom's unless the density has a maximum there.", "The values leave out spin–orbit coupling."], "values": {"mean_charges_e": {"Mg": 1.55, "Ru": -0.86, "Sn": 0.32}, "mean_basin_volumes_Å3": {"Mg": 8.2, "Ru": 20.9, "Sn": 22.9}}, "structure": {"cell": {"a": 6.771, "c": 10.004}, "sites": [["Mg", "2a", 0, 0, 0], ["Ru", "8i", 0.1708, 0.1708, 0.4203], ["Sn", "4c", 0, 0.5, 0], ["Sn", "8i", 0.1727, 0.1727, 0.7127]], "relaxed_in": "r²SCAN", "starting_structure": "a calculated one from the Alexandria database"}, "ground_state": {"method": "r²SCAN", "program": "our DFT code", "energy_above_hull_meV_per_atom": 45, "magnetic_order": "none"}, "run_times": {"this_property": ["Our DFT code, r²SCAN single point with Bader charges (11 atoms, 432 k-points): 49 s on 4 vCPUs (AMD EPYC)."]}}